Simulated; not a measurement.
{"formula": "LiGdMnO3", "space_group": "Cmcm", "property": "magnetic ground state among collinear orders", "method": {"name": "r²SCAN+U (U = 1.7 eV on Mn)", "program": "dft", "known_error": "On oxides and halides with a U in our tests, it told rightly whether a magnet has a net moment or is an antiferromagnet in 158 of 184, missed measured ordered moments by 0.3 μB on average, and gave an order to 10 of 11 that really have none. Its competing phases and elements may have used any of our builds. Put on one zero, their energies agreed within 0.13 meV per atom in nine of ten, but about one magnetic run in fifty ended in another state."}, "notes": ["The moments are spins alone, and a site's is that within a sphere whose radius is about 0.4 of its atom's shortest bond.", "A label such as O1 counts that element's sites, in the structure's order.", "In our tests on oxides, the gap in r²SCAN with a U missed measured ones by 0.5 eV on average, and was about as often too wide as too narrow."], "caution": "Some of these results are doubtful; see the notes after them.", "structure": {"cell": {"a": 3.35, "b": 13.89, "c": 6.185}, "sites": [["Li", "4c", 0, 0.35, 0.25], ["Gd", "4a", 0, 0, 0], ["Mn", "4c", 0, 0.7019, 0.25], ["O", "4c", 0, 0.4911, 0.25], ["O", "8f", 0, 0.1629, 0.4972]], "relaxed_in": "r²SCAN+U (U = 1.7 eV on Mn)", "starting_structure": "a calculated one from the Open Quantum Materials Database"}, "values": {"magnetic_order": "ferrimagnetic", "kind_of_order_is_decided_in_this_method": false, "net_moment_μB_per_formula_unit": 2.0, "magnetisation_T": 0.32, "site_moments_μB": {"Gd": 6.82, "Mn": -4.38, "O1": -0.05, "O2": -0.07}, "list_of_orders": [{"order": "the ground state's order (spins opposed in none of the Mn–Mn pairs at 3.35 Å, none at 3.75 Å, all of the Gd–Mn pairs at 3.63 Å and all at 4.40 Å)", "energy_meV_per_magnetic_atom": -6.9}, {"order": "spins opposed in all of the Mn–Mn pairs at 3.35 Å, half at 3.75 Å, half of the Gd–Mn pairs at 3.63 Å and none at 4.40 Å", "energy_meV_per_magnetic_atom": -6.0}, {"order": "spins opposed in all of the Mn–Mn pairs at 3.35 Å, half at 3.75 Å, half of the Gd–Mn pairs at 3.63 Å and all at 4.40 Å", "energy_meV_per_magnetic_atom": -6.0}, {"order": "parallel spins", "energy_meV_per_magnetic_atom": 0}]}, "ground_state": {"method": "r²SCAN+U", "program": "dft", "energy_above_hull_meV_per_atom": 299}, "notes_on_the_results": {"notes": ["By their coarse meshes of k-points, the list's energies can be several meV off.", "The magnetic order is undecided, since the lowest states are too close to rank with confidence. One of them has opposed spins and no net moment, and the values are for another. Spins are parallel out to 3.35 Å, and opposed in all of the Gd–Mn pairs at 3.61 Å and in none of the Mn–Mn pairs at 3.76 Å.", "This is the lowest state found from 12 collinear starts. The list's distances and energies, per Gd or Mn atom, are from rougher runs with fewer k-points, on the structure relaxed from parallel spins. With the two compared states relaxed and with the full k-points, this state lies 7.2 meV per Gd or Mn atom below parallel spins. The gap depends on the order: in r²SCAN+U and on the same k-points, another state, with opposed spins and no net moment, has a gap that is 0.37 eV wider. The list leaves out further states, from −5.3 up.", "The electrons with a U may settle in several states, and this is the lowest that a search found in this cell."]}}